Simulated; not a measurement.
{"formula": "AgCuHgSiSe4", "space_group": "I-4", "property": "point defect", "of": {"defect": "Mg on Cu's site"}, "method": {"name": "HSE06 supercell at one k-point, with the atoms held where r²SCAN left them after a search in PBEsol, and corrected for its size", "program": "VASP 6.6.1, with our DFT code for the band gap and the permittivities, and pydefect 0.10.1 for the correction", "known_error": "Twenty donors' levels were 0.13 eV from measured ones on average, but the eight deeper than 0.1 eV were 0.3 off and the worst 1.2."}, "notes": ["Charges from +1 to −1 were calculated, in a supercell of 48 atoms whose images lie 10.8 Å apart. There, at one mean-value k-point, away from Γ, VASP relaxed eight defect structures with PBEsol, and then, with r²SCAN, the best at each charge that the defect held. A relaxation stops, often at its first step in the second functional, once it is predicted to gain under 4 meV more in the first or 8 meV in the second, and that gain is counted. One that runs out of steps may have up to 50 meV left. The size correction (after Kumagai and Oba) uses a static permittivity of 11.9 to 18.4 by axis, from our DFT code's perturbation theory with r²SCAN. That functional gives this crystal a direct gap of only 0.17 eV, so the permittivity is a rough one, from a coarse k-mesh that avoids the points of high symmetry.", "A shallow level's depth isn't the hybrid's own, since the model takes its mass and permittivity from the study in r²SCAN.", "The remaining notes are on the crystal's structure and ground state.", "r²SCAN puts Cu's and Ag's filled d levels too high, so such a compound's gap is typically 0.6 to 1.1 eV too narrow, and can close."], "caution": "Some of these results are doubtful; see the notes after them.", "values": {"host_band_gap_eV": 0.85, "stable_charges": [1, 0], "further_charges_may_be_stable": true, "transition_levels": [{"charges": "+1/0", "above_valence_band_eV": 0.85, "below_conduction_band_eV": 0.0, "kind": "shallow donor"}]}, "structure": {"cell": {"a": 5.864, "c": 11.209}, "sites": [["Ag", "2a", 0, 0, 0], ["Cu", "2b", 0, 0, 0.5], ["Hg", "2c", 0, 0.5, 0.25], ["Si", "2d", 0, 0.5, 0.75], ["Se", "8g", 0.2034, 0.2641, 0.6251]], "relaxed_in": "r²SCAN", "starting_structure": "a calculated one from the Open Quantum Materials Database"}, "ground_state": {"method": "r²SCAN", "program": "our DFT code", "energy_above_hull_meV_per_atom": 8, "magnetic_order": "none"}, "notes_on_the_results": {"notes": ["VASP then ran HSE06 on two of the defect's structures and on the perfect cell, with the atoms held. Those are the states that were stable in r²SCAN or might become so, and the hybrid hasn't tested any other charge. The valence-band top is the perfect cell's highest level, moved by r²SCAN's step from its k-point to the true top, and the gap of 0.8 eV is HSE06's by our DFT code. These values leave out spin–orbit coupling, which narrows the ground state's gap by 0.04 eV.", "As the Fermi level rises through the gap, the defect's charge goes from +1 to 0. (+1/0) is shallow: no deeper state of its electron was found, and a hydrogen-like model with a calculated band mass of 0.095 free-electron masses binds it by under 0.01 eV. No negative state was found to be stable in the gap.", "Counting from the valence-band top, the study from r²SCAN's energies, in the same gap, has (+1/0) shallow, under 0.01 eV from the conduction-band bottom by a hydrogen-like model.", "At a charge of +1, it has 4 Se at 2.54 Å, where Cu had 4 Se at 2.41 Å.", "In HSE06 some of the charge is in a band at a charge of 0, so that state is left out.", "At a charge of −1 the extra electrons spread widely from each of the search's usual starting structures that settled in PBEsol, whose conduction band lies too low. So four distorted starting structures were relaxed again at a k-point where that band lies 0.61 eV higher. None gave a settled structure with those electrons localised in the gap. A DX centre isn't ruled out.", "These further numbers aren't settled. A state at a charge of 0 isn't counted, since some of the charge is in a band. If it is counted, then by HSE06's own states, at +1 and 0, (+1/0) lies 0.51 eV inside the conduction band. The energy of so spread an electron depends on the cell. At its one k-point, the perfect crystal's lowest empty level lies 0.75 eV above the conduction-band bottom, and the electron gains up to 0.11 eV by exchange with itself.", "With so narrow a gap in r²SCAN the bands are far from parabolic, so the band mass is rough, and so is a shallow level's depth. Only the nearest neighbours are listed, so longer bonds may be left out."]}, "run_times": {"this_property": ["Our DFT code, r²SCAN single point (8 atoms, 4×4×4 k-mesh): 10 s on 4 vCPUs (AMD EPYC).", "Our DFT code, HSE06 single point with band energies, 2 runs (8 atoms, 75 k-points): 58 s (bands at 2 k-points) and 87 s (bands at 3 k-points) on 16 vCPUs (AMD EPYC).", "Our DFT code, HSE06 single point (8 atoms, 75 k-points): 43 s on 16 vCPUs (AMD EPYC).", "Our DFT code, r²SCAN single point with band energies (8 atoms, 5×5×5 k-mesh, bands at 4 k-points): 13 s on 4 vCPUs (AMD EPYC).", "Our DFT code, r²SCAN DFPT permittivity and Born charges with their ground state (8 atoms, 4×4×4 k-mesh): 3.9 min on 16 vCPUs (AMD EPYC).", "Our DFT code, r²SCAN DFPT Γ-point phonons with their ground state (8 atoms, 4×4×4 k-mesh): 9.1 min on 16 vCPUs (AMD EPYC).", "pydefect, finite-size charge corrections, 8 runs: 2 to 3 s each on 4 vCPUs, summing to 21 s.", "Its runs, timed or not, include those on the perfect crystal, and the semilocal search for the defect's structures."]}}